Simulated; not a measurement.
{"formula": "Rb4LiPu3O12", "space_group": "Fmm2", "property": "magnetic ground state among collinear orders", "method": {"name": "r²SCAN", "program": "dft", "known_error": "On compounds of Ce, Yb and the actinides in our tests, it told rightly whether a magnet has a net moment or is an antiferromagnet in 29 of 41, and gave moments to 30 of 43 that have no magnetic order."}, "notes": ["The moments are spins alone, and a site's is that within a sphere whose radius is about 0.4 of its atom's shortest bond.", "A label such as Pu1 counts that element's sites, in the structure's order.", "The values with spin–orbit coupling rest on a further run, with no atom moved and the spins started along c. All the others leave it out. A small change in an actinide's spin doesn't show that the coupling matters little.", "A partly filled 5f shell has several states in r²SCAN, and a calculation can end in one that is up to 0.1 eV per atom above the lowest, with another gap and another ranking of the magnetic orders. An order of the 5f electrons can distort a crystal far more here than it really does: in our tests it strained a cubic one by 3.5%.", "The moments on plutonium are the spins alone, without the orbital moment, which opposes the spin and is usually as large or larger. The real moments on plutonium, and their order, may be quite different, or they may vanish.", "r²SCAN puts the filled 5f levels of plutonium too high and the empty ones too low, so the real gap may be much wider than r²SCAN's, as it was by 1.5 to 2 eV in our tests of three dioxides.", "With spin–orbit coupling a gap in r²SCAN is usually too narrow, so it needn't be nearer the real one than the gap without."], "caution": "Some of these results are doubtful; see the notes after them.", "structure": {"cell": {"a": 8.575, "b": 12.181, "c": 12.207}, "sites": [["Rb", "8b", 0.25, 0.25, 0], ["Rb", "8d", 0.2405, 0, 0.2404], ["Li", "4a", 0, 0, 0.9529], ["Pu", "4a", 0, 0, 0.4963], ["Pu", "8c", 0, 0.2456, 0.7505], ["O", "8b", 0.25, 0.25, 0.2511], ["O", "8c", 0, 0.1198, 0.6183], ["O", "8c", 0, 0.1225, 0.3773], ["O", "8c", 0, 0.1343, 0.8562], ["O", "8c", 0, 0.1466, 0.1457], ["O", "8d", 0.2179, 0, 0.4951]], "relaxed_in": "r²SCAN", "starting_structure": "a calculated one from the Alexandria database"}, "values": {"magnetic_order": "antiferromagnetic", "kind_of_order_is_decided_in_this_method": false, "net_moment_μB_per_formula_unit": 0.0, "site_moments_μB": {"Pu1": [1.08, -1.08], "Pu2": [1.79, -1.79], "O1": [0.08, -0.08], "O2": [0.08, -0.08], "O6": [0.05, -0.05], "O5": [0.11, -0.11], "O4": [0.09, -0.09]}, "with_spin_orbit": {"sizes_of_spin_moments_μB": {"Pu": {"from": 0.99, "to": 1.59}}}, "without_it_on_the_same_k_points": {"sizes_of_spin_moments_μB": {"Pu": {"from": 1.08, "to": 1.79}}}, "list_of_orders_from_another_structure_or_filling": [{"order": "parallel spins", "energy_meV_per_magnetic_atom": 0}, {"order": "spins opposed in 1/6 of the Pu–Pu pairs at 4.29 Å and 1/3 at 6.06 Å", "energy_meV_per_magnetic_atom": 12.7}, {"order": "the ground state's order (spins opposed in 1/3 of the Pu–Pu pairs at 4.29 Å and half at 6.06 Å)", "energy_meV_per_magnetic_atom": 14.6}, {"order": "spins opposed in 1/3 of the Pu–Pu pairs at 4.29 Å and 2/3 at 6.06 Å", "energy_meV_per_magnetic_atom": 23}, {"order": "spins opposed in all of the Pu–Pu pairs at 4.29 Å and none at 6.06 Å", "energy_meV_per_magnetic_atom": 36}]}, "ground_state": {"method": "r²SCAN", "program": "dft", "energy_above_hull_meV_per_atom": 0}, "notes_on_the_results": {"notes": ["The lowest orders lie so close that the rougher and the final runs rank them differently, so the kind of order isn't decided.", "By their coarse meshes of k-points, the list's energies can be several meV off.", "The runs in the list of orders had another structure, spin state or filling of the orbitals than the ground state, so their energies don't measure the coupling of its spins.", "The crystal's relaxation began in space group Im-3m with 20 atoms in the primitive cell, and didn't keep that symmetry.", "Spins are parallel out to 4.29 Å, and opposed in half of the Pu1–Pu2 pairs at 4.31 Å and in none of the Pu2–Pu2 pairs at 5.98 Å. The spins form (001) layers 3.1 Å apart, two up and two down. In the usual cubic axes of the undistorted crystal, they are (110) layers. The pairs that O bridges at over 140° are Pu–O–Pu at 4.29 Å (180°), all parallel; and Pu–O–Pu at 4.31 Å (179 to 180°), half opposed.", "This is the lowest state found from 15 collinear starts. The list's distances and energies, per Pu, are from rougher runs with fewer k-points, on the structure to which parallel spins first relaxed. With the two compared states relaxed and with the full k-points, this state lies 1.8 meV per Pu below parallel spins. The list leaves out further states, from +38 up.", "This order ends lower than in the list, after a relaxation that shifts atoms by up to 0.52 Å.", "Parallel spins gain 77 meV per Pu on leaving the crystal's symmetry, under which the electrons share a degenerate level's orbitals equally. That comes from filling some of those orbitals rather than others, together with the distortion, and mostly from the filling if the atoms hardly move. The comparison of the orders allows for it.", "Spin–orbit coupling, which the search of orders leaves out, splits an f shell's levels by itself, so the real crystal may gain nothing by distorting.", "The ground state's band edges weren't searched for again with spin–orbit coupling, so its gap with that may be too wide.", "A run with spin–orbit coupling can settle in several states, so it was started both afresh and from the saved density of a run without the coupling. The start from the density gives the values with the coupling, since it ended 11 meV per Pu atom below the fresh start, which had a gap of 0.37 eV. A further start, from very small moments on Pu, ended no lower. These starts can't rule out a still lower state. Each run that read the density was on the DFT code, and its time includes a repeat of the run that saved it."]}}